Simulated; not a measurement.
{"fragment": "CH3CHCHC(CH3)O", "formula": "C5H8O", "face": "RuAl(110)", "about": "Part of a network of reactions for the thermal atomic layer deposition of RuAl on itself. The slab was cut from the crystal at rev-vdW-DF2's lattice (a = 2.993 Å), and is 6.3 Å thick, with its lowest 50% of atoms held and Al and Ru outermost. In rev-vdW-DF2 its surface energy is 42% above that of the lowest face that was tried, (100), at chemical potentials midway between those of the film's equilibria with its two neighbouring solids. In rev-vdW-DF2's tests of this slab with Cl, CO and an adatom, a finer k-mesh than the energies' moved an energy of adsorption by up to 0.007 eV (0.4%), a wider cell (where the site was the same) by 0.01 eV (0.6%), and more held layers by 0.05 eV (2.7%), where the percentages are of those energies' mean size. The clean slab has no moment in rev-vdW-DF2, but r²SCAN+rVV10 has a magnetic state that is 1 meV an atom lower, which isn't used.", "method": "Plane-wave PAW DFT. rev-vdW-DF2 made the structures and vibrations, from starts that learned potentials proposed, and r²SCAN+rVV10, optB88-vdW and RPBE are single points on those structures. optB88-vdW is close kin to rev-vdW-DF2, so their agreement shows little, and RPBE has no dispersion, so it binds large fragments too weakly. A star marks what is adsorbed. Each fragment is alone in its cell on a clean face, where a film that grows is crowded and rough. Energies are electronic, with no zero-point energy unless they say so. The slab is Al32Ru32, with its lowest 32 atoms held, in a cell of 1.01 nm² by 22.5 Å, with a dipole correction. Its k-mesh is 2×2 shifted for structures and 3×3 for energies, which are extrapolated from a Gaussian smearing of 0.2 eV. Each energy had a search for lower electronic states. rev-vdW-DF2's also tested for a magnet, and the other methods have spin only where it found one. Free molecules and solids were relaxed in rev-vdW-DF2 too, in cells and meshes of their own, and each method has one cutoff for them and the slab. Atoms count as bonded within 1.22 times the sum of their covalent radii plus 0.1 Å, and hollows of different stacking aren't told apart. Wavenumbers are with the slab held still, so by the reduced mass the stretch of a bond to one of its atoms is too low, by up to about half where that atom is much the lighter.", "search": "The learned potential PET-MAD relaxed 112 starts, which were made by docking it at random sites. It then tried 96 changes to the lowest. Another learned potential relaxed 144 more starts. DFT relaxed 5 of the proposed structures.", "known_errors": ["Against 9 binding energies of H, O and small molecules on Ru, Rh and Ir, derived from measurements, the mean absolute error was 0.33 eV (29% of the mean size) in rev-vdW-DF2, 0.49 (43%) in r²SCAN+rVV10, 0.33 (29%) in optB88-vdW and 0.29 (25%) in RPBE. In rev-vdW-DF2, all of them were too strong. RPBE's error is mostly that of NH₃ and two alkanes, which it binds too weakly or not at all. In rev-vdW-DF2, 7 differences between them of over 0.2 eV (0.61 on average) were 25% off, and 100% had the right sign. So rev-vdW-DF2 missed our pass mark (0.2 eV and 25%, with differences under 50% off and 85% right in sign). Trends between faces are barely tested. No measured case had a halogen, a precursor or a large ligand, or was on Mo or a compound.", "A random 75 early fragments were searched again, about three times as hard and from another seed. In rev-vdW-DF2 that found a state over 0.1 eV lower (3% of a mean formation energy) in 6 of them, by at most 0.8 eV. The larger ones among them had had about 50 to 65 starts on PET-MAD, where later ones have 112."], "adsorption_energy_eV": {"reaction": "CH3CHCHC(CH3)O(g) → CH3CHCHC(CH3)O*", "rev-vdW-DF2": -2.45, "r²SCAN+rVV10": -2.69, "optB88-vdW": -2.39, "RPBE": -0.85, "range": "1.84 eV, 88% of their mean size (0.30 eV without RPBE)", "signs": "agree"}, "formation_energy_eV": {"reaction": "5 CH4(g) + H2O(g) → CH3CHCHC(CH3)O* + 7 H2(g)", "rev-vdW-DF2": 2.95, "r²SCAN+rVV10": 3.4, "optB88-vdW": 2.92, "RPBE": 5.11, "range": "2.19 eV, 61% of their mean size (0.48 eV without RPBE)", "signs": "agree"}, "desorption": {"about": "Whole, by detailed balance with an ideal gas, assuming that every collision sticks with no barrier, on 15 sites a nm². It may react sooner. The adsorbate's atoms vibrate harmonically on a rigid slab, with imaginary modes and those under 50 cm⁻¹ raised to that, which understates the entropy of what is loosely bound.", "°C": [200, 300, 400], "rev-vdW-DF2_zero_point_change_on_adsorbing_eV": 0.02, "free_energy_of_adsorption_at_10_Pa_eV": {"rev-vdW-DF2": [-0.97, -0.66, -0.36], "r²SCAN+rVV10": [-1.2, -0.89, -0.59], "optB88-vdW": [-0.9, -0.6, -0.29], "RPBE": [0.64, 0.94, 1.25]}, "log10_rate_constant_per_s": {"rev-vdW-DF2": [-6.4, -1.9, 1.2], "r²SCAN+rVV10": [-8.8, -3.9, -0.5], "optB88-vdW": [-5.7, -1.3, 1.7], "RPBE": [10.7, 12.2, 13.2], "range": [19.5, 16.1, 13.7], "range_without_RPBE": [3.1, 2.6, 2.2]}}, "in_rev-vdW-DF2": {"bonded": "C to 1 Ru (×3); O to 1 Al and 1 Ru", "bonds_to_the_slab_Å": {"C5–Ru(s)": [2.24], "C7–Ru(s)": [2.22], "C9–Ru(s)": [2.14], "O14–Al(s)": [1.94], "O14–Ru(s)": [2.22]}, "own_bonds_Å": {"C1–C5": 1.51, "C5–C7": 1.43, "C7–C9": 1.48, "C9–C10": 1.51, "C9–O14": 1.38}, "bader_charge_e": -0.92, "bader_charges_e": {"C1": 0.03, "C5": -0.12, "C7": -0.13, "C9": 0.44, "C10": 0.03, "O14": -1.24}, "work_function_eV": {"clean": 4.91, "with_it": 4.27}, "d_band_centre_of_the_bonded_atoms_when_clean_eV": -0.83, "largest_move_of_a_slab_atom_Å": 0.16, "wavenumbers_cm-1": "63 99 127 163 208 217 228 234 297 314 378 382 473 548 589 783 864 877 927 962 996 1010 1068 1134 1186 1223 1274 1345 1353 1410 1417 1418 1419 1439 2891 2906 2933 2978 2993 2998 3009 3030", "poses_and_their_eV_above_it_on_the_structures_mesh": [["C to 1 Ru (×3); O to 1 Al and 1 Ru", 0.0], ["C to 1 Ru (×3); O to 2 Al and 1 Ru", 0.09], ["C to 1 Ru (×3); O to 1 Al and 1 Ru", 0.26], ["C to 2 Ru; H to 1 Ru; C to 1 Ru; O to 1 Al", 0.32], ["C to 1 Ru (×2); C to 2 Ru; O to 1 Al", 0.44]], "structure_Å": "C1 0.00 0.00 3.03; H2 -0.27 0.08 4.10; H3 0.17 1.03 2.66; H4 0.96 -0.54 2.95; C5 -1.10 -0.71 2.26; H6 -2.09 -0.27 2.41; C7 -1.06 -2.13 2.14; H8 -0.19 -2.65 2.56; C9 -2.25 -3.00 2.04; C10 -2.48 -4.02 3.13; H11 -1.57 -4.62 3.30; H12 -2.72 -3.50 4.07; H13 -3.30 -4.69 2.87; O14 -3.40 -2.43 1.55; Ru(s) -0.70 -1.25 0.13; Ru(s) -2.40 -3.71 0.03; Al(s) -3.37 -1.21 0.05"}, "run_times": ["a search for a fragment's poses with the learned potential PET-MAD (78 atoms): 499 s on 16 vCPUs (AMD EPYC).", "relaxations with a learned potential, and not DFT (78 atoms): 22 s on one shared H100.", "rev-vdW-DF2 relaxation of a slab, 6 runs (64 to 78 atoms): 22 to 337 s each on 16 vCPUs (AMD EPYC, Intel Xeon).", "rev-vdW-DF2 single point on a slab, with a search for lower electronic states, 4 runs (64 to 78 atoms): 40 to 776 s each on 16 vCPUs (AMD EPYC, Intel Xeon).", "r²SCAN+rVV10 single point on a slab, with a search for lower electronic states, 2 runs (64 to 78 atoms): 60 to 115 s each on 16 vCPUs (AMD EPYC).", "optB88-vdW single point on a slab, with a search for lower electronic states, 2 runs (64 to 78 atoms): 61 to 80 s each on 16 vCPUs (Intel Xeon).", "RPBE single point on a slab, with a search for lower electronic states, 2 runs (64 to 78 atoms): 22 to 34 s each on 16 vCPUs (Intel Xeon).", "rev-vdW-DF2 force constants of an adsorbate by finite differences in the DFT code, 3 runs (78 atoms): 310 to 351 s each on 16 vCPUs (AMD EPYC)."]}